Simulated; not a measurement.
{"formula": "Tl5GaI6", "space_group": "C2/m", "property": "relaxed structure and formation energy", "method": {"name": "r²SCAN+rVV10", "program": "our DFT code"}, "notes": ["A learned potential took the relaxation's first steps, and DFT finished it. No distortion of lower symmetry was looked for, except any that an order of spins or orbitals brings, so the crystal may be unstable against one.", "The values with spin–orbit coupling rest on a further run, with no atom moved. All the others leave it out. In our tests on six compounds, our DFT code and VASP differed by 0.01 eV per atom on average in the coupling's effect on the formation energy.", "The hull is built from a list of measured and predicted phases of these elements, in the same method. Most of those were relaxed by a learned potential and then loosely by DFT, which in a few left the potential's cell as it was.", "Without spin–orbit coupling, which lowers free atoms of Tl, Pb, Bi and Po, the cohesive energy is too high.", "A label such as Tl1 counts that element's sites, in the structure's order.", "The formation energy is relative to hcp Tl, α-Ga and solid I₂.", "Our list of phases has no other structure of this formula, so none was compared.", "Without spin–orbit coupling, the gap in r²SCAN+rVV10 of a halide of Tl or Pb is typically about 10% too narrow.", "With spin–orbit coupling a gap in r²SCAN+rVV10 is usually too narrow, so it needn't be nearer the real one than the gap without."], "structure": {"cell": {"a": 8.45, "b": 14.548, "c": 8.419, "beta": 109.35}, "sites": [["Tl", "2a", 0, 0, 0], ["Tl", "4g", 0, 0.3268, 0], ["Tl", "4h", 0, 0.1637, 0.5], ["Ga", "2d", 0, 0.5, 0.5], ["I", "4i", 0.2646, 0, 0.7512], ["I", "8j", 0.2387, 0.3397, 0.7393]], "relaxed_in": "r²SCAN+rVV10", "before_relaxation": {"source": "a calculated one from the Alexandria database", "space_group": "C2/m", "cell": {"a": 8.611, "b": 14.883, "c": 8.595, "beta": 109.43}, "sites": [["Tl", "2a", 0, 0, 0], ["Tl", "4g", 0, 0.3303, 0], ["Tl", "4h", 0, 0.1657, 0.5], ["Ga", "2d", 0, 0.5, 0.5], ["I", "4i", 0.2618, 0, 0.7469], ["I", "8j", 0.2407, 0.3395, 0.7414]]}}, "values": {"formation_energy_eV_per_atom": -0.628, "energy_above_hull_meV_per_atom": 50, "cohesive_energy_eV_per_atom": 2.59, "band_gap_eV": 2.08, "gap_is_direct": true, "least_direct_gap_eV": 2.08, "density_g_per_cm3": 6.3, "volume_Å3_per_atom": 40.69, "magnetic_order": "none", "formation_energy_with_spin_orbit_eV_per_atom": -0.557, "band_gap_with_spin_orbit_eV": 1.79, "least_direct_gap_with_spin_orbit_eV": 1.79, "dimensions_of_bonding": 3, "is_polar": false, "nearest_neighbours_Å": {"Ga–I": 3.3, "Tl–I": 3.44}, "neighbours": {"Tl1": "6 I (4 at 3.45 and 2 at 3.53 Å) [TlI₆ octahedron, angles 85 to 95°]", "Tl2": "6 I (2 at 3.44, 2 at 3.45 and 2 at 3.51 Å) [TlI₆ octahedron, angles 85 to 93°]", "Tl3": "6 I (2 at 3.45, 2 at 3.46 and 2 at 3.47 Å) [TlI₆ octahedron, angles 85 to 93°]", "Ga": "6 I (4 at 3.30 and 2 at 3.35 Å) [GaI₆ octahedron]", "I1": "1 Ga at 3.35 Å and 5 Tl (2 at 3.45, 2 at 3.47 and 1 at 3.53 Å)", "I2": "1 Ga at 3.30 Å and 5 Tl at 3.44 to 3.51 Å"}, "lowest_mixture_of_other_formulas": [{"formula": "TlI", "space_group": "Cmcm", "share_of_atoms": 0.75, "formation_energy_eV_per_atom": -0.724, "structure_is_from": "the Materials Project"}, {"formula": "TlGaI3", "space_group": "P2_1/c", "share_of_atoms": 0.208, "formation_energy_eV_per_atom": -0.645, "structure_is_from": "Alexandria"}, {"formula": "Ga", "share_of_atoms": 0.042}], "energy_above_that_mixture_meV_per_atom": 50}, "notes_on_the_results": {"notes": ["Through their 6 I, Tl1 and Tl2 each share edges with 10 Tl and 2 Ga, and corners with 4 Tl (Tl–I–Tl 175°) and 2 Ga. Through its 6 I, Tl3 shares edges with 9 Tl and 3 Ga, and corners with 6 Tl (Tl–I–Tl 175°). Through its 6 I, Ga shares edges with 12 Tl, and corners with 6 Tl.", "No moments survive from a start with parallel spins.", "The band gap is direct, at Γ."], "on_the_method": {"known_error": "On compounds with a large volume per atom in our tests, it missed measured formation enthalpies by 0.06 eV per atom and volumes by 1.7% on average. Its competing phases and elements may have used any of our builds. Put on one zero, their energies agreed within 0.13 meV per atom in nine of ten, but about one magnetic run in fifty ended in another state."}}, "run_times": {"relaxation_and_ground_state": ["The learned potential PET-MAD, first guess at the structure, which DFT may not use (12 atoms): 10 s on 4 vCPUs (AMD EPYC).", "Our DFT code, r²SCAN+rVV10 single point, 2 runs (12 atoms): 13 s (16 k-points) and 36 s (3×3×3 k-mesh, spin-polarised) on 4 vCPUs (Intel Xeon).", "Our DFT code, r²SCAN+rVV10 relaxation, 2 runs (12 atoms): 13 s (84 k-points, 2 steps) and 18 s (3×3×3 k-mesh, 6 steps) on 16 vCPUs (Intel Xeon).", "Our DFT code, r²SCAN+rVV10 single point with band energies, 2 runs (12 atoms, 3×3×3 k-mesh): 7 s (bands at 17 k-points) and 17 s (bands at 51 k-points) on 16 vCPUs (Intel Xeon).", "Our DFT code, r²SCAN+rVV10+SOC single point with band energies, 2 runs (12 atoms, 16 k-points): 18 s (bands at 8 k-points) and 28 s (with a search for the band edges over many further k-points) on 16 vCPUs (Intel Xeon).", "Together these used 31 vCPU-minutes."]}}